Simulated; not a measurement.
{"formula": "RbNaO", "space_group": "P4/nmm", "property": "Seebeck coefficient against doping and temperature", "of": {"carriers": "electrons"}, "method": {"name": "Boltzmann equation at a constant relaxation time, on HSE06's bands with spin–orbit coupling, as our own script fitted them to its levels and r²SCAN's", "program": "The DFT code and BoltzTraP2 26.3.1", "known_error": "In our only tests with gaps over 1 eV in r²SCAN, on three oxides and TiCoSb, whose gaps reach 2.2 eV, it fell short of all 14 measured coefficients, typically by a third."}, "notes": ["BoltzTraP2 interpolated the bands from 103 k-points that symmetry leaves distinct, and misses further points near the edges by about 3 meV.", "Each mass is that of one parabolic band with as many electrons and the same conductivity or Seebeck coefficient.", "The values without an axis are for grains of all orientations side by side.", "While one sign of carrier conducts, the coefficient depends on how the relaxation time changes with energy, and not on its length. The second set of values has scattering in proportion to the density of states, which in doped crystals missed measurements by more, nearly always falling short, and sometimes had the wrong sign.", "The highest power factor is sought among the dopings of 10¹⁷ to 10²¹ per cm³ that give the coefficient the carriers' own sign, and leave the Fermi level within 0.5 eV of the gap.", "Doping only moves the Fermi level in the static crystal's bands, which is crude at 10²¹ per cm³. Phonon drag and polarons are left out, and whether the crystal can be so doped or so heated isn't calculated.", "The remaining notes are on the crystal's structure and ground state.", "The gap in r²SCAN is typically 20 to 30% too narrow, by our tests."], "caution": "Some of these results are doubtful; see the notes after them.", "values": {"net_doping_per_cm3": [1e+18, 1e+19, 1e+20, 1e+21], "seebeck_coefficient_microvolt_per_K": {"300 K": [-356, -170, -49, null], "600 K": [-446, -252, -93, null], "900 K": [-499, -304, -129, null]}, "seebeck_coefficient_with_scattering_by_density_of_states_microvolt_per_K": {"300 K": [-308, -131, -30, null], "600 K": [-397, -207, -61, null], "900 K": [-449, -255, -90, null]}, "seebeck_coefficient_by_axis_microvolt_per_K": {"a": {"300 K": [-356, -170, -49, null], "600 K": [-446, -252, -93, null], "900 K": [-500, -304, -129, null]}, "c": {"300 K": [-356, -170, -49, null], "600 K": [-446, -252, -92, null], "900 K": [-499, -303, -129, null]}}, "conductivity_over_relaxation_time_1e18_per_ohm_m_s": {"300 K": [0.081, 0.8, 7.6, null], "600 K": [0.079, 0.78, 7.5, null], "900 K": [0.077, 0.77, 7.4, null]}, "conductivity_over_relaxation_time_by_axis_1e18_per_ohm_m_s": {"a": {"300 K": [0.082, 0.81, 7.6, null], "600 K": [0.08, 0.79, 7.6, null], "900 K": [0.078, 0.77, 7.4, null]}, "c": {"300 K": [0.079, 0.79, 7.4, null], "600 K": [0.077, 0.77, 7.3, null], "900 K": [0.075, 0.75, 7.2, null]}}, "fermi_level_above_the_conduction_band_bottom_eV": {"300 K": [-0.04, 0.04, 0.22, null], "600 K": [-0.14, -0.01, 0.21, null], "900 K": [-0.26, -0.07, 0.19, null]}, "conductivity_mass_in_electron_masses": {"300 K": [0.35, 0.35, 0.37, null], "600 K": [0.36, 0.36, 0.38, null], "900 K": [0.37, 0.37, 0.38, null]}, "seebeck_mass_in_electron_masses": {"300 K": [0.34, 0.34, 0.35, null], "600 K": [0.34, 0.35, 0.35, null], "900 K": [0.35, 0.35, 0.36, null]}, "highest_power_factor_over_relaxation_time_1e10_W_per_m_K2_s": {"300 K": 2.4, "600 K": 6.8, "900 K": 12}, "doping_at_that_power_factor_per_cm3": {"300 K": 2e+19, "600 K": 5e+19, "900 K": 1e+20}, "seebeck_coefficient_at_that_power_factor_microvolt_per_K": {"300 K": -131, "600 K": -130, "900 K": -132}, "gap_of_these_bands_eV": 3.66}, "structure": {"origin_choice": 2, "cell": {"a": 4.05, "c": 6.498}, "sites": [["Rb", "2c", 0.25, 0.25, 0.357], ["Na", "2a", 0.75, 0.25, 0], ["O", "2c", 0.25, 0.25, 0.8063]], "relaxed_in": "r²SCAN", "starting_structure": "a calculated one from the Materials Project"}, "ground_state": {"method": "r²SCAN", "program": "dft", "energy_above_hull_meV_per_atom": 0, "magnetic_order": "none"}, "notes_on_the_results": {"notes": ["The bands are r²SCAN's, corrected by a fit to HSE06's own levels at 59 k-points. Near the edges the fit misses a point that is left out of it by about 2 meV, on average.", "The bands have a gap of 3.66 eV, against a gap of 2.90 eV in r²SCAN with spin–orbit coupling.", "Within 0.3 eV of their bottom, the conduction bands have minima at Γ (one valley).", "A null Seebeck coefficient at one doping is where the Fermi level would lie over 0.5 eV beyond the gap, which wasn't calculated.", "The remaining notes are on the crystal's structure and ground state.", "Learned potentials relaxed some other structures of this formula and put them higher, and DFT didn't calculate them, so one may still be lower."]}, "run_times": {"this_property": ["r²SCAN+SOC single point with band energies, 2 runs (6 atoms, 96 k-points): 7 s (bands at 50 k-points) and 11 s (bands at 72 k-points) on 16 vCPUs (Intel Xeon).", "r²SCAN+SOC single point with band energies, 2 runs (6 atoms, 96 k-points): 14 s (bands at 12 k-points) and 16 s (bands at 17 k-points) on 4 vCPUs (Intel Xeon).", "Gaussian-process model of a hybrid's correction to the bands, 3 runs: 2 s each on 4 vCPUs (AMD EPYC), summing to 6 s.", "HSE06+SOC single point with band energies, 2 runs (6 atoms, 75 k-points, light settings): 43 s (bands at 27 k-points) and 55 s (bands at 20 k-points) on 16 vCPUs (Intel Xeon).", "BoltzTraP2, band interpolation and Boltzmann transport (6 atoms, 8 bands, 103 irreducible k-points): 7 s on 4 vCPUs (AMD EPYC).", "BoltzTraP2, band interpolation and search for valleys (6 atoms, 8 bands, 103 irreducible k-points): 4 s on 4 vCPUs (AMD EPYC).", "Together these used 34 vCPU-minutes."]}}